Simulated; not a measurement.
{"formula": "Sc3PdPt2In3", "space_group": "P-62m", "property": "electric field gradients and quadrupole couplings", "method": {"name": "r²SCAN", "program": "our DFT code", "known_error": "These runs use's own PAW data, which differ from the ground state's."}, "notes": ["The gradients are for atoms at rest. Vzz is the tensor's principal value of largest size. A coupling is the size of eQVzz/h, for the isotope's tabulated quadrupole moment Q (Stone, IAEA, INDC(NDS)-0833, 2021).", "Spin–orbit coupling is left out, which can move the gradients at and beside Pt and In. In our tests it moved some heavy elements' by next to nothing, and Bi's in Bi₂Se₃ by over half.", "We haven't compared a gradient at Pt with measurement, so the known error doesn't cover it."], "caution": "Some of these results are doubtful; see the notes after them.", "values": {"sites": {"Sc": {"Vzz_1e21_V_per_m2": 2.43, "asymmetry": 0.01, "isotope": "45Sc", "quadrupole_coupling_size_MHz": 12.9, "highest_NQR_line_MHz": 2.77}, "Pd": {"Vzz_1e21_V_per_m2": 4.92, "asymmetry": 0.0, "isotope": "105Pd", "quadrupole_coupling_size_MHz": 78.5, "highest_NQR_line_MHz": 23.6}, "Pt": {"Vzz_1e21_V_per_m2": 38.5, "asymmetry": 0.0, "Vzz_axis": "along c"}, "In": {"Vzz_1e21_V_per_m2": 8.25, "asymmetry": 0.52, "isotope": "115In", "quadrupole_coupling_size_MHz": 154, "highest_NQR_line_MHz": 25.1}}}, "structure": {"cell": {"a": 7.616, "c": 3.453}, "sites": [["Sc", "3f", 0.403, 0, 0], ["Pd", "1a", 0, 0, 0], ["Pt", "2d", "1/3", "2/3", 0.5], ["In", "3g", 0.7285, 0, 0.5]], "relaxed_in": "r²SCAN", "starting_structure": "a calculated one from the Open Quantum Materials Database"}, "ground_state": {"method": "r²SCAN", "program": "our DFT code", "energy_above_hull_meV_per_atom": 0, "magnetic_order": "none"}, "notes_on_the_results": {"notes": ["By Löwdin's projections in our DFT code, Pt's d orbitals hold 9.04 electrons, and dxy + dx²−y² − (dxz + dyz)/2 − dz² is −0.05, with z along the axis of Vzz. These counts move charge from anions to cations, so they compare only between sites with like neighbours, and to about 0.03 electron. A positive imbalance makes Vzz more positive, but uneven p orbitals, which aren't counted, often outweigh it.", "The gradient at Pd and Pt is what is left of large parts that cancel. In our repeats of gradients over 0.3 × 10²¹ V/m² that passed our other checks, our DFT code's and VASP's sizes differed by over a quarter at 3 of 36 sites of Pd.", "At Sc, Pd and In, a coarser mesh of k-points may change the gradient by up to a quarter, or by 0.04 × 10²¹ V/m² where it is small."]}, "run_times": {"this_property": ["Our DFT code, r²SCAN single point with electric field gradients (9 atoms, 2,904 k-points): 2.4 min on 4 vCPUs (Intel Xeon).", "Our DFT code, r²SCAN single point with electric field gradients on a coarser k-mesh as a check (9 atoms, 1,458 k-points): 2.0 min on 4 vCPUs (Intel Xeon).", "Our DFT code, r²SCAN single point (9 atoms, 686 k-points): 36 s on 4 vCPUs (AMD EPYC).", "Together these used 20 vCPU-minutes."]}}